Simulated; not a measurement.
{"material": "amorphous Sb₃₂Ge₅Se₆₃", "nominal_atomic_percent": {"Ge": 5.0, "Sb": 32.0, "Se": 63.0}, "how_its_cells_were_made": "A learned potential (a NEP) cooled 6 melts of about 100 atoms (starting temperature 1200 K) at 0.7 K/ps, under 0.3 GPa, and another, PET-MAD, annealed them. VASP, in r²SCAN+rVV10 without spin, then relaxed each glass's atoms and volume at 0 K. The melts were cooled under a load, which was chosen to bring six trial glasses near their measured densities. So fast a quench leaves more disorder than a real glass has, and the composition may really crystallise or unmix.", "cell": "Number 2 of 6. One cell's values scatter about the glass's.", "atoms_in_the_cell": {"Ge": 5, "Sb": 32, "Se": 63}, "structure": {"method": "A learned potential's quench, last relaxed in r²SCAN+rVV10 by our DFT code.", "cubic_cell_side_angstrom": 14.597, "positions_angstrom": {"Ge": [[5.94, 5.08, 0.42], [1.17, 9.7, 5.34], [3.66, 9.81, 10.89], [7.2, 13.16, 5.75], [5.22, 5.42, 3.94]], "Sb": [[13.24, 12.33, 6.73], [4.52, 1.32, 0.78], [0.01, 1.33, 7.01], [3.73, 4.05, 9.75], [11.65, 10.78, 10.39], [9.9, 2.52, 0.39], [12.52, 4.65, 12.17], [1.94, 12.95, 0.84], [14.07, 7.15, 14.35], [9.73, 13.74, 13.43], [3.52, 8.25, 2.74], [7.8, 6.34, 12.12], [3.1, 3.66, 5.85], [11.38, 3.25, 4.74], [10.03, 10.18, 0.43], [8.5, 1.11, 3.66], [9.95, 4.43, 9.35], [2.97, 4.54, 13.2], [13.88, 5.08, 7.31], [0.37, 11.17, 12.27], [11.53, 7.04, 4.41], [5.94, 0.67, 8.96], [5.18, 10.78, 7.02], [11.87, 14.52, 9.65], [13.29, 10.81, 2.89], [8.32, 8.53, 9.19], [3.65, 14.05, 6.18], [6.42, 9.77, 0.33], [6.32, 11.96, 11.37], [0.65, 8.48, 9.4], [0.68, 1.82, 14.39], [8.82, 9.66, 5.76]], "Se": [[8.11, 10.46, 2.18], [12.96, 9.7, 12.77], [9.29, 13.5, 4.79], [9.87, 8.11, 11.59], [0.95, 12.02, 5.09], [11.89, 6.05, 10.01], [5.84, 9.22, 11.5], [9.01, 7.4, 4.53], [2.84, 5.32, 3.86], [6.11, 0.26, 11.59], [10.81, 12.54, 8.36], [4.03, 6.02, 11.29], [4.25, 10.47, 1.57], [5.99, 0.63, 5.72], [13.32, 2.91, 8.61], [8.0, 5.99, 8.66], [11.02, 5.03, 2.86], [3.61, 13.85, 2.76], [11.77, 10.92, 4.95], [2.42, 2.51, 11.18], [9.27, 10.46, 11.71], [11.67, 6.29, 13.98], [10.98, 12.54, 0.82], [2.43, 0.71, 4.21], [11.34, 5.36, 6.54], [4.2, 6.62, 0.12], [10.89, 1.34, 2.57], [5.97, 7.56, 3.25], [8.96, 2.83, 5.54], [2.04, 9.12, 12.47], [7.27, 12.26, 7.95], [8.23, 0.7, 10.65], [2.49, 2.81, 1.39], [0.26, 8.76, 3.36], [10.43, 9.0, 7.75], [14.37, 8.57, 6.92], [12.76, 0.06, 5.65], [11.42, 1.16, 13.39], [6.1, 3.24, 9.32], [11.83, 8.88, 1.85], [3.22, 14.37, 13.65], [3.16, 0.98, 8.17], [2.45, 5.21, 7.89], [3.39, 8.92, 5.36], [5.9, 11.51, 4.64], [6.53, 12.2, 13.95], [0.09, 3.78, 5.24], [6.63, 8.58, 6.87], [3.18, 8.71, 8.85], [8.06, 6.11, 0.11], [13.46, 3.39, 0.88], [14.38, 14.19, 9.07], [6.21, 3.85, 2.43], [0.25, 5.87, 12.18], [0.19, 11.03, 9.63], [9.26, 4.23, 11.91], [8.05, 0.73, 0.21], [12.23, 12.97, 11.74], [0.13, 5.26, 1.51], [5.68, 4.55, 6.03], [3.77, 12.16, 10.68], [14.5, 14.44, 1.26], [5.41, 3.33, 13.43]]}}, "density": {"method": "The volume that VASP's r²SCAN+rVV10 gave after the learned potential's quench.", "known_error": "It was about 4% under the measured density in 32 chalcogenide glasses and films.", "g_per_cm3": 4.93}, "thermal_conductivity": {"method": "Calculated by the harmonic theory of Allen and Feldman, in r²SCAN+rVV10 without spin, by our plane-wave PAW DFT code. That relaxed the cell's atoms again at its volume, to 0.003 eV/Å, and found its force constants by perturbation theory, at 300 eV and Γ. They were interpolated to 4×4×4 wavevectors, with the long-ranged forces of the Born charges. A mode's diffusivity sums its couplings to the others by the heat flux, and we gave that sum's delta function a Gaussian's standard deviation of 0.35 meV, which is four spacings of the lower half of the modes. The modes have Bose–Einstein statistics, and the structure is frozen at every temperature. Anharmonicity, the long free paths of sound waves, any electrons' heat and a film's interfaces are left out.", "known_error": "It usually reads low, and it failed its check on changes. For about 35 chalcogenide glasses and films at room temperature, it gave a median of about 0.75 of the measured value, and 0.6 to 1.15 for eight in ten. Most bulk selenides read about 0.7, as did Ge₂Sb₂Te₅, the best-measured film, while one laboratory's films and two Te-rich glasses mostly read high. It followed the changes among bulk Ge–Ga–Se glasses, but among like tellurides it did worse than assuming none. Other temperatures are unchecked, and many such glasses soften or crystallise below 600 K.", "at_300_k_w_per_m_k": 0.147, "along_x_y_and_z_at_300_k_w_per_m_k": [0.139, 0.144, 0.158], "by_temperature_w_per_m_k": {"100 K": 0.133, "150 K": 0.141, "200 K": 0.145, "250 K": 0.146, "300 K": 0.147, "400 K": 0.148, "500 K": 0.149, "600 K": 0.149}}, "run_times": ["r²SCAN+rVV10 relaxation, perturbation theory with a field and Allen–Feldman sums in our DFT code (100 atoms): 1,083 s on 16 vCPUs (AMD EPYC)."]}